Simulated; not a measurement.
{"formula": "Ag4AlF7", "space_group": "C2/m", "property": "orbital make-up of the electronic states", "method": {"name": "r²SCAN, with Löwdin's projections of the states", "program": "our DFT code", "known_error": "In our tests on 61 crystals, our DFT code and VASP agreed within 0.05 eV on a centre and 1 point on a share nine times in ten, but another choice of orbitals often changes a share by 10 to 60% of itself, and typically moves a centre by 0.1 eV, or by 0.3 for an early metal's d and 0.7 for a metal's p."}, "notes": ["Our DFT code projects the states on free atoms' orbitals, made orthogonal by Löwdin's method, and our own script averages over energy, so counts and shares are approximate.", "A shell's centre is the mean energy of the middle 80% of its filled states, over all its element's atoms, and its marks are the means around their 10% and 90% points. Its count includes its share of the bonds, so a formally empty shell has one too.", "What a shell has below the lowest energy that is counted, as in the 2s bands of N, O and F, is left out, so its count can be short.", "Energies are from the valence-band top, and states are counted down to −12 eV. A shell may have gaps between its marks, so its centre is a mean and needn't be a level. Weight in a distant band can pull a mark far out, and the centre too.", "The shares of the highest filled and the lowest empty state are means over any states that are degenerate with them. Those within 0.3 eV can differ, since a flatter band nearby can outweigh that state.", "The remaining notes are on the crystal's structure and ground state.", "r²SCAN puts Cu's and Ag's filled d levels too high, so such a compound's gap is typically 1 to 2 eV too narrow, and can close."], "caution": "Some of these results are doubtful; see the notes after them.", "structure": {"cell": {"a": 16.901, "b": 3.755, "c": 5.454, "beta": 104.97}, "sites": [["Ag", "4i", 0.3061, 0, 0.817], ["Ag", "4i", 0.4108, 0, 0.4538], ["Al", "2a", 0, 0, 0], ["F", "2b", 0, 0.5, 0], ["F", "4i", 0.0581, 0, 0.7716], ["F", "4i", 0.0933, 0, 0.2485], ["F", "4i", 0.274, 0, 0.2447]], "relaxed_in": "r²SCAN", "starting_structure": "a calculated one from the Alexandria database"}, "values": {"filled_shells": {"Ag 4d": {"electrons_per_atom": 9.9, "centre_eV": -1.35, "lower_mark_eV": -3.2, "upper_mark_eV": -0.5}, "Al 3p": {"electrons_per_atom": 0.5, "centre_eV": -6.18, "lower_mark_eV": -7.7, "upper_mark_eV": -3.9}, "F 2p": {"electrons_per_atom": 5.7, "centre_eV": -4.55, "lower_mark_eV": -6.4, "upper_mark_eV": -2.2}}, "shares_within_0.3_eV_of_the_valence_band_top_percent": {"Ag 4d": 73, "F 2p": 25, "the rest": 1}, "shares_within_0.3_eV_of_the_conduction_band_bottom_percent": {"Ag 4d": 5, "F 2p": 4, "the rest": 90}, "shares_of_the_highest_filled_state_percent": {"Ag 4d": 72, "F 2p": 28, "the rest": 1}, "shares_of_the_lowest_empty_state_percent": {"Ag 4d": 6, "F 2p": 2, "the rest": 92}}, "ground_state": {"method": "r²SCAN", "program": "our DFT code", "energy_above_hull_meV_per_atom": 47, "magnetic_order": "none"}, "notes_on_the_results": {"notes": ["The rest of the states lies in shells that aren't named, such as most elements' outer s, or in no orbital, as between the atoms. At the conduction-band bottom it is so large that the named shells are a poor description. Most metals' empty p shells aren't projected on, so their neighbours' counts and shares take in part of that weight."]}, "run_times": {"this_property": ["Our DFT code, r²SCAN single point with density of states (12 atoms, 245 k-points, 2,475-point k-mesh for the density of states): 37 s on 16 vCPUs (AMD EPYC)."]}}